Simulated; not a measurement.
{"formula": "Sc3Zr3IrTe2", "space_group": "P-62m", "property": "electric field gradients and quadrupole couplings", "method": {"name": "r²SCAN", "program": "dft", "known_error": "These runs use the DFT code's usual PAW data, as the ground state did."}, "notes": ["The gradients are for atoms at rest. Vzz is the tensor's principal value of largest size. A coupling is the size of eQVzz/h, for the isotope's tabulated quadrupole moment Q (Stone, IAEA, INDC(NDS)-0833, 2021).", "Spin–orbit coupling is left out, which can move the gradients at and beside Ir and Te. In our tests it moved some heavy elements' by next to nothing, and Bi's in Bi₂Se₃ by over half.", "The gradients are those of the magnetic state, whose order, uneven filling of the orbitals or slight distortion can give a site a gradient or an asymmetry that the structure's symmetry forbids. Where it makes a site's atoms differ, the largest is given. An NQR line leaves out the hyperfine field of that order, which would split it."], "caution": "Some of these results are doubtful; see the notes after them.", "structure": {"cell": {"a": 7.776, "c": 3.693}, "sites": [["Sc", "3f", 0.2432, 0, 0], ["Zr", "3g", 0.5988, 0, 0.5], ["Ir", "1b", 0, 0, 0.5], ["Te", "2c", "1/3", "2/3", 0]], "relaxed_in": "r²SCAN", "starting_structure": "a calculated one from the Open Quantum Materials Database"}, "values": {"sites": {"Sc": {"Vzz_1e21_V_per_m2": -2.63, "asymmetry": 0.47, "isotope": "45Sc", "quadrupole_coupling_size_MHz": 14.0, "highest_NQR_line_MHz": 2.93}, "Zr": {"Vzz_1e21_V_per_m2": 5.13, "asymmetry": 0.95, "isotope": "91Zr", "quadrupole_coupling_size_MHz": 21.9, "highest_NQR_line_MHz": 5.83}, "Ir": {"Vzz_1e21_V_per_m2": 28.8, "asymmetry": 0.0, "Vzz_axis": "along c", "isotope": "191Ir", "quadrupole_coupling_size_MHz": 567, "highest_NQR_line_MHz": 284}, "Te": {"Vzz_1e21_V_per_m2": -7.65, "asymmetry": 0.0}}}, "ground_state": {"method": "r²SCAN", "program": "dft", "energy_above_hull_meV_per_atom": 80, "magnetic_order": "ferromagnetic", "kind_of_order_is_decided_in_this_method": false}, "notes_on_the_results": {"notes": ["By Löwdin's projections in the DFT code, Ir's d orbitals hold 8.10 electrons, and dxy + dx²−y² − (dxz + dyz)/2 − dz² is −0.03, with z along the axis of Vzz. These counts move charge from anions to cations, so they compare only between sites with like neighbours, and to about 0.03 electron. A positive imbalance makes Vzz more positive, but uneven p orbitals, which aren't counted, often outweigh it.", "The gradient at Ir is less sure than the known error says.", "At Sc, Zr and Te, a coarser mesh of k-points may change the gradient by up to a quarter, or by 0.04 × 10²¹ V/m² where it is small.", "Where the asymmetry is near 1, Vzz's sign and axis say little.", "The remaining notes are on the crystal's structure and ground state.", "The magnetic order is undecided, since the lowest states are too close to rank with confidence. DFT often gives a metal weak moments that the real one lacks, so this one's may not be real.", "We don't give the band gap with spin–orbit coupling, which is in doubt."]}, "run_times": {"this_property": ["r²SCAN single point with electric field gradients (9 atoms, 2,662 k-points, spin-polarised): 3.4 min on 16 vCPUs (Intel Xeon).", "r²SCAN single point with electric field gradients on a coarser k-mesh as a check (9 atoms, 1,088 k-points, spin-polarised): 1.8 min on 4 vCPUs (Intel Xeon).", "r²SCAN single point (9 atoms, 686 k-points, spin-polarised): 37 s on 16 vCPUs (AMD EPYC).", "Together these used 71 vCPU-minutes."]}}